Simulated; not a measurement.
{"formula": "Y5Ru3", "space_group": "C2/m", "property": "electric field gradients and quadrupole couplings", "method": {"name": "r²SCAN", "program": "dft", "known_error": "In our tests on 74 crystals, 83 quadrupole couplings of various elements lay typically 10% from the measured ones, and within 25% four times in five, though small ones can be far off."}, "notes": ["The gradients are for atoms at rest. Vzz is the tensor's principal value of largest size. A coupling is the size of eQVzz/h, for the isotope's tabulated quadrupole moment Q (Stone, IAEA, INDC(NDS)-0833, 2021). A site's number counts its element's sites in the structure's order."], "caution": "Some of these results are doubtful; see the notes after them.", "values": {"sites": {"Y1": {"Vzz_1e21_V_per_m2": 2.94, "asymmetry": 0.33}, "Y2": {"Vzz_1e21_V_per_m2": 3.55, "asymmetry": 0.53}, "Y3": {"Vzz_1e21_V_per_m2": 6.72, "asymmetry": 0.76}, "Ru1": {"Vzz_1e21_V_per_m2": -11.9, "asymmetry": 0.02, "Vzz_axis": "at 65° to its shortest bond (to Y)", "isotope": "101Ru", "quadrupole_coupling_size_MHz": 132, "highest_NQR_line_MHz": 39.6}, "Ru2": {"Vzz_1e21_V_per_m2": 2.5, "asymmetry": 0.95, "Vzz_axis": "along c", "isotope": "101Ru", "quadrupole_coupling_size_MHz": 27.8, "highest_NQR_line_MHz": 7.42}, "Ru3": {"Vzz_1e21_V_per_m2": 4.58, "asymmetry": 0.15, "Vzz_axis": "at 27° to its shortest bond (to Ru)", "isotope": "101Ru", "quadrupole_coupling_size_MHz": 50.9, "highest_NQR_line_MHz": 15.2}}}, "structure": {"cell": {"a": 6.425, "b": 16.268, "c": 7.417, "beta": 100.61}, "sites": [["Y", "4i", 0.2414, 0, 0.4569], ["Y", "8j", 0.1775, 0.3084, 0.7014], ["Y", "8j", 0.2156, 0.1126, 0.8624], ["Ru", "4g", 0, 0.2481, 0], ["Ru", "4h", 0, 0.1506, 0.5], ["Ru", "4i", 0.451, 0, 0.1591]], "relaxed_in": "r²SCAN", "starting_structure": "a calculated one from the Alexandria database"}, "ground_state": {"method": "r²SCAN", "program": "dft", "energy_above_hull_meV_per_atom": 43, "magnetic_order": "none"}, "notes_on_the_results": {"notes": ["By Löwdin's projections, Ru1's d orbitals hold 7.63 electrons, and dxy + dx²−y² − (dxz + dyz)/2 − dz² is +0.13, with z along the axis of Vzz; Ru2's d orbitals hold 7.70 electrons, and dxy + dx²−y² − (dxz + dyz)/2 − dz² is −0.01, with z along the axis of Vzz; Ru3's d orbitals hold 7.59 electrons, and dxy + dx²−y² − (dxz + dyz)/2 − dz² is +0.09, with z along the axis of Vzz. These counts move charge from anions to cations, so they compare only between sites with like neighbours, and to about 0.03 electron. A positive imbalance makes Vzz more positive, but uneven p orbitals, which aren't counted, often outweigh it.", "At Y1, Y2 and Y3, a coarser mesh of k-points may change the gradient by up to a quarter, or by 0.04 × 10²¹ V/m² where it is small.", "Where the asymmetry is near 1, Vzz's sign and axis say little.", "The remaining notes are on the crystal's structure and ground state.", "Another structure of this formula, one built by analogy with a form of Sc₅Ru₃, in space group P6_3/mcm, lies 7 meV per atom below the crystal."]}, "run_times": {"this_property": ["r²SCAN single point with electric field gradients, 2 runs (16 atoms): 19 s (240 k-points) and 46 s (480 k-points) on 16 vCPUs (Intel Xeon).", "r²SCAN single point (16 atoms, 240 k-points): 41 s on 16 vCPUs (Intel Xeon).", "Together these used 28 vCPU-minutes."]}}